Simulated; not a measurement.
{"fragment": "Rh(CH2CHCH2)2(CH2CHCH)", "formula": "RhC9H14", "face": "Rh(100)", "about": "Part of a network of reactions for the thermal atomic layer deposition of Rh on itself. The slab was cut from the crystal at rev-vdW-DF2's lattice (a = 3.811 Å), and is 7.6 Å thick, with its lowest 60% of atoms held. In rev-vdW-DF2 its surface energy is 14% above that of the lowest face that was tried, (111). In rev-vdW-DF2's tests of this slab with Cl, CO and an adatom, a finer k-mesh than the energies' moved an energy of adsorption by up to 0.01 eV (0.6%), a wider cell (where the site was the same) by 0.007 eV (0.4%), and more held layers by 0.02 eV (1.1%), where the percentages are of those energies' mean size.", "method": "Plane-wave PAW DFT. rev-vdW-DF2 made the structures and vibrations, from starts that learned potentials proposed, and r²SCAN+rVV10, optB88-vdW and RPBE are single points on those structures. optB88-vdW is close kin to rev-vdW-DF2, so their agreement shows little, and RPBE has no dispersion, so it binds large fragments too weakly. A star marks what is adsorbed. Each fragment is alone in its cell on a clean face, where a film that grows is crowded and rough. Energies are electronic, with no zero-point energy unless they say so. The slab is Rh125, with its lowest 75 atoms held, in a cell of 1.82 nm² by 25 Å, with a dipole correction. Its k-mesh is 2×2 shifted for structures and 3×3 shifted for energies, which are extrapolated from a Gaussian smearing of 0.2 eV. Each energy had a search for lower electronic states. rev-vdW-DF2's also tested for a magnet, and the other methods have spin only where it found one. Free molecules and solids were relaxed in rev-vdW-DF2 too, in cells and meshes of their own, and each method has one cutoff for them and the slab. Atoms count as bonded within 1.22 times the sum of their covalent radii plus 0.1 Å, and hollows of different stacking aren't told apart. Wavenumbers are with the slab held still, so by the reduced mass the stretch of a bond to one of its atoms is too low, by up to about half where that atom is much the lighter.", "search": "The learned potential PET-MAD relaxed 112 starts, which were made by docking it at random sites. It then tried 96 changes to the lowest. Another learned potential relaxed 144 more starts. DFT relaxed 5 of the proposed structures.", "known_errors": ["Against 9 binding energies of H, O and small molecules on Ru, Rh and Ir, derived from measurements, the mean absolute error was 0.33 eV (29% of the mean size) in rev-vdW-DF2, 0.49 (43%) in r²SCAN+rVV10, 0.33 (29%) in optB88-vdW and 0.29 (25%) in RPBE. In rev-vdW-DF2, all of them were too strong. RPBE's error is mostly that of NH₃ and two alkanes, which it binds too weakly or not at all. In rev-vdW-DF2, 7 differences between them of over 0.2 eV (0.61 on average) were 25% off, and 100% had the right sign. So rev-vdW-DF2 missed our pass mark (0.2 eV and 25%, with differences under 50% off and 85% right in sign). Trends between faces are barely tested. No measured case had a halogen, a precursor or a large ligand, or was on Mo or a compound.", "In all 26 whole reactions that were checked against tabulated enthalpies (of metal halides, carbonyls and RuO₄), all four methods put the way from the gaseous precursor to the film too far uphill, by a mean 1.6 to 1.9 eV a molecule (47% to 57% of the mean size). Their spread doesn't show this error, and how it's shared among the steps is unknown.", "A random 75 early fragments were searched again, about three times as hard and from another seed. In rev-vdW-DF2 that found a state over 0.1 eV lower (3% of a mean formation energy) in 6 of them, by at most 0.8 eV. The larger ones among them had had about 50 to 65 starts on PET-MAD, where later ones have 112."], "first_starts_that_became_something_else_on_PET-MAD": {"Rh(CH2CHCH2)(CH2CHCH)* + CH2CHCH2*": 15, "Rh(CH2CHCH2)2* + CH2CHCH*": 6, "Rh(CH2CHCH2)(CH2CCH2)(CH2CHCH)* + H*": 5, "Rh(CH2CHCH2)2(CH2CHC)* + H*": 5, "others": 16}, "formation_energy_eV": {"reaction": "Rh(solid) + 9 CH4(g) → Rh(CH2CHCH2)2(CH2CHCH)* + 11 H2(g)", "rev-vdW-DF2": 6.26, "r²SCAN+rVV10": 6.58, "optB88-vdW": 6.31, "RPBE": 10.06, "range": "3.80 eV, 52% of their mean size (0.32 eV without RPBE)", "signs": "agree"}, "in_rev-vdW-DF2": {"bonded": "Rh to 4 Rh; C to 1 Rh (×7); C to 2 Rh", "bonds_to_the_slab_Å": {"Rh1–Rh(s)": [2.58, 2.62, 2.69, 2.71], "C2–Rh(s)": [2.1], "C5–Rh(s)": [2.21], "C7–Rh(s)": [2.18, 2.46], "C13–Rh(s)": [2.27], "C15–Rh(s)": [2.1], "C18–Rh(s)": [2.04], "C20–Rh(s)": [2.24], "C22–Rh(s)": [2.12]}, "own_bonds_Å": {"C2–C5": 1.46, "C5–C7": 1.43, "Rh1–C10": 2.1, "C10–C13": 1.47, "C13–C15": 1.47, "Rh1–C18": 2.06, "C18–C20": 1.46, "C20–C22": 1.46}, "bader_charge_e": -0.47, "bader_charges_e": {"Rh1": 0.25, "C2": -0.14, "C5": -0.06, "C7": -0.16, "C10": -0.09, "C13": -0.08, "C15": -0.12, "C18": -0.21, "C20": -0.09, "C22": -0.12}, "work_function_eV": {"clean": 5.37, "with_it": 4.57}, "d_band_centre_of_the_bonded_atoms_when_clean_eV": -1.69, "largest_move_of_a_slab_atom_Å": 0.21, "wavenumbers_cm-1": "76 91 101 106 109 126 139 147 148 184 196 289 317 327 354 365 374 415 436 446 469 480 537 542 610 613 647 696 703 735 825 827 837 899 903 904 909 939 948 954 973 1000 1039 1065 1120 1132 1144 1160 1162 1196 1291 1304 1306 1347 1379 1380 1392 1408 2641 2654 2902 2918 2918 2924 2928 2939 2945 2994 3008 3016 3031 3064", "poses_and_their_eV_above_it_on_the_structures_mesh": [["Rh to 4 Rh; C to 1 Rh (×7); C to 2 Rh", 0.0], ["Rh to 4 Rh; C to 1 Rh (×6)", 0.24], ["Rh to 4 Rh; C to 2 Rh; H to 1 Rh; C to 1 Rh (×4)", 0.27]], "structure_Å": "Rh1 0.00 0.00 1.85; C2 1.84 1.81 2.13; H3 1.52 2.86 2.30; H4 1.30 1.16 2.87; C5 3.28 1.58 2.15; H6 3.63 0.65 2.62; C7 4.25 2.62 1.95; H8 3.85 3.67 2.02; H9 5.24 2.51 2.40; C10 0.86 -1.43 3.12; H11 0.08 -2.10 3.51; H12 1.30 -0.82 3.91; C13 1.85 -2.13 2.29; H14 2.88 -1.73 2.35; C15 1.76 -3.57 2.09; H16 2.71 -4.11 2.29; H17 0.90 -4.06 2.57; C18 -1.77 -1.05 1.96; H19 -1.68 -2.03 2.46; C20 -3.13 -0.51 2.06; H21 -3.83 -1.16 2.62; C22 -3.46 0.91 2.05; H23 -4.40 1.16 2.56; H24 -2.64 1.59 2.33; Rh(s) -1.26 -1.29 0.00; Rh(s) -1.24 1.50 -0.02; Rh(s) 1.52 -1.34 0.19; Rh(s) 1.45 1.47 0.09; Rh(s) 4.16 1.43 0.13; Rh(s) 4.18 4.18 0.05; Rh(s) 1.47 -3.95 0.04; Rh(s) -3.90 -1.21 0.08; Rh(s) -3.91 1.45 0.05"}, "doubts": ["Some of these results are doubtful; see the notes after them."], "notes_on_the_results": {"doubts": ["It is 0.24 eV higher in rev-vdW-DF2 in the lowest pose found with no bond past the usual limit.", "In DFT 1 of its 5 starts didn't stay whole, and the lowest of those became Rh(CH2CHCH2)(CH2CHCH)* + CH2CHCH2*, so this minimum may be a high and short-lived one, whose energy is no guide to how strongly the face binds it."]}, "run_times": ["a search for a fragment's poses with the learned potential PET-MAD (149 atoms): 1,769 s on 16 vCPUs (AMD EPYC).", "relaxations with a learned potential, and not DFT (149 atoms): 53 s on one shared H100.", "rev-vdW-DF2 relaxation of a slab, 6 runs (125 to 149 atoms): 209 to 982 s each on 16 vCPUs (AMD EPYC, Intel Xeon).", "a run of the DFT code that needed more memory, 2 runs (125 to 149 atoms): 336 to 912 s each on 16 vCPUs (Intel Xeon).", "rev-vdW-DF2 single point on a slab, with a search for lower electronic states, 2 runs (125 to 149 atoms): 817 to 1,073 s each on 32 vCPUs (Intel Xeon).", "r²SCAN+rVV10 single point on a slab, with a search for lower electronic states, 2 runs (125 to 149 atoms): 561 to 803 s each on 16 vCPUs (Intel Xeon).", "optB88-vdW single point on a slab, with a search for lower electronic states, 2 runs (125 to 149 atoms): 151 to 190 s each on 16 vCPUs (AMD EPYC).", "RPBE single point on a slab, with a search for lower electronic states, 2 runs (125 to 149 atoms): 140 to 285 s each on 16 vCPUs (AMD EPYC, Intel Xeon).", "rev-vdW-DF2 single point on a slab, with a search for lower electronic states (125 atoms): 210 s on 16 vCPUs (Intel Xeon).", "rev-vdW-DF2 force constants of an adsorbate by finite differences in the DFT code, 4 runs (149 atoms): 1,499 to 4,324 s each on 16 vCPUs (AMD EPYC, Intel Xeon)."]}